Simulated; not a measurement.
{"series": "Ions by the loss of F from CFIₙ, in the gas", "what_changes": "the number of I ligands, n", "about": "These values are gathered from the members' own records, and the series may have further members that aren't given here. A pair of members is compared in the methods that have both. The methods disagree on it if two put it in opposite orders, each by more than any stated margin, and it's otherwise too close to tell if one is within that margin. Signs are counted likewise. A percentage is null where the mean size is within the margin. Agreement between methods doesn't show that they're right.", "quantities": [{"quantity": "the threshold at 0 K of dissociative attachment, with the electron on what is lost, in eV", "methods_and_checks": ["A threshold is the least energy that an electron has to bring for the parts at rest, with no barrier or resonance calculated, and a negative one means that the step gives out energy. Single points in PySCF, in a triple-zeta basis with diffuse functions (quadruple zeta for CCSD(T)), on ωB97X-D3(BJ) structures, with a shared spin–orbit shift and, unless the value is vertical, zero-point energy. A member may never have been made. Each ion has the lowest form that any start reached. Other isomers weren't searched for, and may lie lower. Thresholds of attachment aren't checked against measurements."], "members": [{"member": "e⁻ + CF → C + F⁻", "ωB97M-V": 2.4, "PBE0-D3(BJ)": 2.53, "r²SCAN-D4": 2.46, "B2GP-PLYP-D3(BJ)": 2.24, "CCSD(T)": 2.26}, {"member": "e⁻ + CFI → CI + F⁻", "ωB97M-V": 1.7, "PBE0-D3(BJ)": 1.68, "r²SCAN-D4": 1.67, "B2GP-PLYP-D3(BJ)": 1.49, "CCSD(T)": 1.52}, {"member": "e⁻ + CFI2 → CI2 + F⁻", "ωB97M-V": 1.04, "PBE0-D3(BJ)": 1.21, "r²SCAN-D4": 1.17, "B2GP-PLYP-D3(BJ)": 0.93, "CCSD(T)": 0.83}, {"member": "e⁻ + CFI3 → CI3 + F⁻", "ωB97M-V": 0.94, "PBE0-D3(BJ)": 0.86, "r²SCAN-D4": 0.82, "B2GP-PLYP-D3(BJ)": 0.77, "CCSD(T)": 0.81}], "agreement": {"margin": 0.05, "all methods": {"on_each_member's_sign": {"agree": 4, "disagree": 0}, "on_each_pair's_order": {"agree": 5, "disagree": 0, "too_close_to_tell": 1}}, "PBE0-D3(BJ) against ωB97M-V": {"on_each_member's_sign": {"agree": 4, "disagree": 0}, "on_each_pair's_order": {"agree": 6, "disagree": 0}, "mean_difference": 0.05, "mean_absolute_difference_as_percent_of_the_mean_size": 6.6, "mean_absolute_difference_in_changes_between_members_as_percent_of_their_mean_size": 17.9}, "r²SCAN-D4 against ωB97M-V": {"on_each_member's_sign": {"agree": 4, "disagree": 0}, "on_each_pair's_order": {"agree": 6, "disagree": 0}, "mean_difference": 0.01, "mean_absolute_difference_as_percent_of_the_mean_size": 5.6, "mean_absolute_difference_in_changes_between_members_as_percent_of_their_mean_size": 16.7}, "B2GP-PLYP-D3(BJ) against ωB97M-V": {"on_each_member's_sign": {"agree": 4, "disagree": 0}, "on_each_pair's_order": {"agree": 6, "disagree": 0}, "mean_difference": -0.162, "mean_absolute_difference_as_percent_of_the_mean_size": 10.7, "mean_absolute_difference_in_changes_between_members_as_percent_of_their_mean_size": 6.2}, "CCSD(T) against ωB97M-V": {"on_each_member's_sign": {"agree": 4, "disagree": 0}, "on_each_pair's_order": {"agree": 5, "disagree": 0, "too_close_to_tell": 1}, "mean_difference": -0.165, "mean_absolute_difference_as_percent_of_the_mean_size": 10.9, "mean_absolute_difference_in_changes_between_members_as_percent_of_their_mean_size": 5.6}}}, {"quantity": "the threshold at 0 K of dissociative ionisation, in eV", "methods_and_checks": ["A threshold is the least energy that an electron has to bring for the parts at rest, with no barrier or resonance calculated, and a negative one means that the step gives out energy. Single points in PySCF, in a triple-zeta basis with diffuse functions (quadruple zeta for CCSD(T)), on ωB97X-D3(BJ) structures, with a shared spin–orbit shift and, unless the value is vertical, zero-point energy. A member may never have been made. Each ion has the lowest form that any start reached. Other isomers weren't searched for, and may lie lower. The check that follows covers only the members that are marked as within it. On 16 measured thresholds of dissociative ionisation (of halomethanes, three hydrides and three carbonyls), ωB97M-V is off by a mean of 0.25 eV (2.1%), which passes the limit of 3% that was set beforehand, as do its trends."], "members": [{"member": "e⁻ + CF → C⁺ + F + 2 e⁻", "ωB97M-V": 17.04, "PBE0-D3(BJ)": 17.25, "r²SCAN-D4": 17.41, "B2GP-PLYP-D3(BJ)": 16.91, "CCSD(T)": 16.81}, {"member": "e⁻ + CFI → CI⁺ + F + 2 e⁻", "note": "It's within the check.", "ωB97M-V": 13.59, "PBE0-D3(BJ)": 13.62, "r²SCAN-D4": 13.68, "B2GP-PLYP-D3(BJ)": 13.3, "CCSD(T)": 13.25}, {"member": "e⁻ + CFI2 → CI2⁺ + F + 2 e⁻", "ωB97M-V": 12.56, "PBE0-D3(BJ)": 12.44, "r²SCAN-D4": 12.42, "B2GP-PLYP-D3(BJ)": 12.28, "CCSD(T)": 12.33}, {"member": "e⁻ + CFI3 → CI3⁺ + F + 2 e⁻", "note": "It's within the check.", "ωB97M-V": 11.81, "PBE0-D3(BJ)": 11.56, "r²SCAN-D4": 11.55, "B2GP-PLYP-D3(BJ)": 11.47, "CCSD(T)": 11.62}], "agreement": {"margin": 0.05, "all methods": {"on_each_member's_sign": {"agree": 4, "disagree": 0}, "on_each_pair's_order": {"agree": 6, "disagree": 0}}, "PBE0-D3(BJ) against ωB97M-V": {"on_each_member's_sign": {"agree": 4, "disagree": 0}, "on_each_pair's_order": {"agree": 6, "disagree": 0}, "mean_difference": -0.0325, "mean_absolute_difference_as_percent_of_the_mean_size": 1.1, "mean_absolute_difference_in_changes_between_members_as_percent_of_their_mean_size": 9.2}, "r²SCAN-D4 against ωB97M-V": {"on_each_member's_sign": {"agree": 4, "disagree": 0}, "on_each_pair's_order": {"agree": 6, "disagree": 0}, "mean_difference": 0.015, "mean_absolute_difference_as_percent_of_the_mean_size": 1.6, "mean_absolute_difference_in_changes_between_members_as_percent_of_their_mean_size": 12.7}, "B2GP-PLYP-D3(BJ) against ωB97M-V": {"on_each_member's_sign": {"agree": 4, "disagree": 0}, "on_each_pair's_order": {"agree": 6, "disagree": 0}, "mean_difference": -0.26, "mean_absolute_difference_as_percent_of_the_mean_size": 1.9, "mean_absolute_difference_in_changes_between_members_as_percent_of_their_mean_size": 3.8}, "CCSD(T) against ωB97M-V": {"on_each_member's_sign": {"agree": 4, "disagree": 0}, "on_each_pair's_order": {"agree": 6, "disagree": 0}, "mean_difference": -0.248, "mean_absolute_difference_as_percent_of_the_mean_size": 1.8, "mean_absolute_difference_in_changes_between_members_as_percent_of_their_mean_size": 2.7}}}, {"quantity": "the threshold at 0 K of dissociative attachment, with the electron on what remains, in eV", "methods_and_checks": ["A threshold is the least energy that an electron has to bring for the parts at rest, with no barrier or resonance calculated, and a negative one means that the step gives out energy. Single points in PySCF, in a triple-zeta basis with diffuse functions (quadruple zeta for CCSD(T)), on ωB97X-D3(BJ) structures, with a shared spin–orbit shift and, unless the value is vertical, zero-point energy. A member may never have been made. Each ion has the lowest form that any start reached. Other isomers weren't searched for, and may lie lower. Thresholds of attachment aren't checked against measurements."], "members": [{"member": "e⁻ + CF → C⁻ + F", "ωB97M-V": 4.42, "PBE0-D3(BJ)": 4.34, "r²SCAN-D4": 4.26, "B2GP-PLYP-D3(BJ)": 4.41, "CCSD(T)": 4.36}, {"member": "e⁻ + CFI → CI⁻ + F", "ωB97M-V": 3.28, "PBE0-D3(BJ)": 3.09, "r²SCAN-D4": 3.09, "B2GP-PLYP-D3(BJ)": 3.12, "CCSD(T)": 3.17}, {"member": "e⁻ + CFI2 → CI2⁻ + F", "ωB97M-V": 2.17, "PBE0-D3(BJ)": 2.12, "r²SCAN-D4": 2.1, "B2GP-PLYP-D3(BJ)": 2.08, "CCSD(T)": 1.99}, {"member": "e⁻ + CFI3 → CI3⁻ + F", "ωB97M-V": 1.9, "PBE0-D3(BJ)": 1.76, "r²SCAN-D4": 1.71, "B2GP-PLYP-D3(BJ)": 1.74, "CCSD(T)": 1.69}], "agreement": {"margin": 0.05, "all methods": {"on_each_member's_sign": {"agree": 4, "disagree": 0}, "on_each_pair's_order": {"agree": 6, "disagree": 0}}, "PBE0-D3(BJ) against ωB97M-V": {"on_each_member's_sign": {"agree": 4, "disagree": 0}, "on_each_pair's_order": {"agree": 6, "disagree": 0}, "mean_difference": -0.115, "mean_absolute_difference_as_percent_of_the_mean_size": 3.9, "mean_absolute_difference_in_changes_between_members_as_percent_of_their_mean_size": 5.5}, "r²SCAN-D4 against ωB97M-V": {"on_each_member's_sign": {"agree": 4, "disagree": 0}, "on_each_pair's_order": {"agree": 6, "disagree": 0}, "mean_difference": -0.152, "mean_absolute_difference_as_percent_of_the_mean_size": 5.2, "mean_absolute_difference_in_changes_between_members_as_percent_of_their_mean_size": 4.5}, "B2GP-PLYP-D3(BJ) against ωB97M-V": {"on_each_member's_sign": {"agree": 4, "disagree": 0}, "on_each_pair's_order": {"agree": 6, "disagree": 0}, "mean_difference": -0.105, "mean_absolute_difference_as_percent_of_the_mean_size": 3.6, "mean_absolute_difference_in_changes_between_members_as_percent_of_their_mean_size": 6.0}, "CCSD(T) against ωB97M-V": {"on_each_member's_sign": {"agree": 4, "disagree": 0}, "on_each_pair's_order": {"agree": 6, "disagree": 0}, "mean_difference": -0.14, "mean_absolute_difference_as_percent_of_the_mean_size": 4.8, "mean_absolute_difference_in_changes_between_members_as_percent_of_their_mean_size": 6.0}}}]}